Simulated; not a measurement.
{"formula": "LaZnAsO", "space_group": "P4/nmm", "property": "point defect", "of": {"defect": "N on O's site"}, "method": {"name": "r²SCAN supercell at one k-point, searched from several starting structures in PBEsol, relaxed in VASP, given its energies by single points in our DFT code, corrected for its size, and set against HSE06's band edges", "program": "VASP 6.6.1 for the supercells' structures, with our DFT code for their energies, our DFT code for the band edges and the permittivity, and pydefect 0.10.1 for the correction", "known_error": "Twenty-four acceptors' levels were 0.26 eV from measured ones on average, and mostly too deep; formation energies were 0.5 eV off for Schottky and Frenkel pairs, nearly all in halides, and a like calculation of neutral oxygen vacancies was 0.8 eV off. All those tests but the oxygen vacancies' had VASP's energies for the supercells, and not our DFT code's. The cells weren't relaxed again in our DFT code, which would usually change the energies only slightly."}, "notes": ["Charges from +1 to −1 were calculated, in a supercell of 64 atoms whose images lie 11.6 Å apart. There, at one mean-value k-point, away from Γ, VASP relaxed nine defect structures with PBEsol, and then, with r²SCAN, the best at each charge that the defect held. A relaxation stops, often at its first step in the second functional, once it is predicted to gain under 4 meV more in the first or 8 meV in the second, and that gain is counted. One that runs out of steps may have up to 50 meV left. The size correction (after Kumagai and Oba) uses a static permittivity of 20 to 26 by axis.", "N₂ and O₂ are taken as no richer than at 1000 K and 1 bar, and all else is at 0 K.", "Only the nearest neighbours are listed, so longer bonds may be left out."], "caution": "Some of these results are doubtful; see the notes after them.", "values": {"host_band_gap_eV": 1.31, "stable_charges": [0, -1], "transition_levels": [{"charges": "0/-1", "above_valence_band_eV": 0.01, "below_conduction_band_eV": 1.29, "kind": "shallow acceptor"}], "formation_energy_with_fermi_level_at_valence_band_top_eV": {"0": 1.31, "-1": 1.33}, "formation_energy_with_fermi_level_in_mid_gap_eV": 0.67, "growth_for_these_energies": {"favours_the_defect": "most", "chemical_potentials_from_elements_at_0_K_eV": {"N": -1.03, "O": -4.63}, "in_equilibrium_with": ["N₂ gas at 1000 K and 1 bar", "solid LaZn₃As₃ (structure by analogy)", "solid LaAs from the Materials Project", "solid LaZn₁₃ from the Materials Project"]}}, "structure": {"origin_choice": 2, "cell": {"a": 4.09, "c": 9.109}, "sites": [["La", "2c", 0.25, 0.25, 0.3662], ["Zn", "2a", 0.75, 0.25, 0], ["As", "2c", 0.25, 0.25, 0.8314], ["O", "2b", 0.75, 0.25, 0.5]], "relaxed_in": "r²SCAN", "starting_structure": "a calculated one from the Materials Project"}, "ground_state": {"method": "r²SCAN", "program": "our DFT code", "energy_above_hull_meV_per_atom": 0, "magnetic_order": "none"}, "notes_on_the_results": {"notes": ["Aligned by the mean electrostatic potential, HSE06's valence-band top lies 0.22 eV below r²SCAN's, and its conduction-band bottom 0.21 eV above r²SCAN's, whose gap is 0.88 eV with the supercell's settings. Unless it is said below, a deep level stays put while those edges move, so its depth changes by that edge's shift.", "The formation energies and levels are from single points in our DFT code with r²SCAN, at the same k-point, on the structures that VASP relaxed: the perfect cell's and the defect's at charges of +1 and −1. The elements' energies are our DFT code's too, as the chemical potentials are. The structures, the spins, the orbitals that decide which states count and the band masses are VASP's. So are r²SCAN's own gap and band edges above.", "The level (0/−1) is shallow: no deeper state of its hole was found by a search that began in PBEsol, and a hydrogen-like model with a calculated band mass of 0.64 free-electron masses binds it by roughly 0.015 eV.", "At a charge of −1, it has 4 La at 2.33 Å and 4 O at 2.93 Å, where O had 4 La at 2.38 Å and 4 O at 2.89 Å.", "With the Fermi level at the valence-band top, the formation energy is 3.40 eV at a charge of +1. By these runs that charge is never stable, and in a larger cell the defect may not keep it.", "The remaining notes are on the crystal's structure and ground state.", "At its size, the gap in r²SCAN is typically 20 to 40% too narrow, by our tests, and can be under half the real one."]}, "run_times": {"this_property": ["Our DFT code, r²SCAN single point, 4 runs: from 7 s (8 atoms, 64 k-points) to 84 s (64 atoms, 1 k-point) on 4 vCPUs, summing to 4.0 min.", "Our DFT code, HSE06 single point with band energies (8 atoms, 147 k-points, bands at 3 k-points): 74 s on 16 vCPUs (AMD EPYC).", "Our DFT code, r²SCAN single point with band energies (8 atoms, 128 k-points, bands at 4 k-points): 8 s on 4 vCPUs (AMD EPYC).", "Our DFT code, r²SCAN DFPT Γ-point phonons, permittivity and Born charges with their ground state (8 atoms, 144 k-points, 1,152-point k-mesh for the density and further k-points of its own for the field's response): 57 s on 16 vCPUs (AMD EPYC).", "pydefect, finite-size charge corrections, 8 runs: 2 to 3 s each on 4 vCPUs (AMD EPYC), summing to 18 s.", "Its runs, timed or not, include those on the perfect crystal, and any on an element, but not those behind its hull of competing phases."]}}